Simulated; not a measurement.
{"formula": "Bi2Te3", "space_group": "R-3m", "property": "the optical frequencies, with the atoms that move in each", "method": {"name": "lattice dynamics at Γ, starting from the crystal as relaxed in B3LYP", "program": "our DFT code", "run_in": "B3LYP", "as_run": ["Our DFT code calculated the vibrations at Γ by perturbation theory in B3LYP, for the relaxed crystal. The force constants come from a coarser k-mesh than usual, and are corrected by the change that r²SCAN shows between the two."], "in_general": "The harmonic frequencies at the zone centre of the primitive cell are calculated in the ground state's own method and magnetic order, for a metal or an insulator. They leave out the longitudinal shift, anharmonicity and the rest of the zone, so they can't show that a crystal is stable. Against 15 or more crystals' measurements, r²SCAN's and HSE06's highest frequency was typically 2 or 3% off, more if soft. Our DFT code gives the force constants, or VASP the forces on displaced atoms, from which our own scripts take them. The scripts impose the crystal's symmetry and the acoustic sum rule, and find the modes."}, "notes": ["Our DFT code calculated the vibrations at Γ by perturbation theory in B3LYP, for the relaxed crystal. The force constants come from a coarser k-mesh than usual, and are corrected by the change that r²SCAN shows between the two."], "caution": "Some of these results are doubtful; see the notes after them.", "structure": {"cell": {"a": 4.496, "c": 44.02}, "sites": [["Bi", "6c", 0, 0, 0.3809], ["Te", "3a", 0, 0, 0], ["Te", "6c", 0, 0, 0.2475]], "relaxed_in": "B3LYP", "starting_structure": "a measured one from the Crystallography Open Database"}, "values": {"lowest_optical_vibration_at_Γ_in_cm⁻¹": 32, "highest_vibration_at_Γ_without_the_longitudinal_shift_in_cm⁻¹": 141}, "notes_on_the_results": {"notes": ["Optical vibrations at Γ in cm⁻¹, each with the element that has the largest share of its kinetic energy: 32 (×2, 73% Bi), 32 (×2, 58% Te), 53 (54% Bi), 99 (×2, 95% Te), 100 (×2, 73% Te), 110 (99% Te), 137 (53% Te), 141 (54% Te). In a polar crystal these are the transverse frequencies.", "Each element's frequency in cm⁻¹, if one of its atoms moved in every primitive cell, all in step, with the other atoms held, as a root mean square over sites and directions: Bi 69 and Te 87. The root mean square of all the frequencies at Γ, with the three acoustic ones as zero, is 81 cm⁻¹."], "on_the_method": {"caveats": ["Its layers, chains or molecules are all but unbound in this functional, so its volume probably depends on where the relaxation stopped."]}}, "run_times": {"this_calculation": ["Our DFT code, B3LYP DFPT Γ-point phonons with their ground state (5 atoms, 64 k-points): 19 min on 32 vCPUs (Intel Xeon).", "Our DFT code, r²SCAN DFPT Γ-point phonons with their ground state, 2 runs (5 atoms): 4.0 min (64 k-points) and 4.9 min (98 k-points) on 16 vCPUs (Intel Xeon).", "Together these used 12 vCPU-hours."]}}